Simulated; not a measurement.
{"series": "Core levels after adsorption of Hf(NMe2)4 on NHx-ended silicon nitride", "what_changes": "its form and face", "about": "These values are gathered from the members' own records, and the series may have further members that aren't given here. A pair of members is compared in the methods that have both. The methods disagree on it if two put it in opposite orders, each by more than any stated margin, and it's otherwise too close to tell if one is within that margin. Signs are counted likewise. A percentage is null where the mean size is within the margin. Agreement between methods doesn't show that they're right.", "quantities": [{"quantity": "Hf 4f7/2 binding energy from the clean face's vacuum level, in eV", "methods_and_checks": ["Plane-wave PAW DFT in VASP 6.6.1, as the difference of total energies with and without a core hole, corrected on a surface for the hole's periodic images. Each functional takes the same structure, which r²SCAN+rVV10 in our DFT code relaxed, mostly from a learned potential's proposal. Each element's binding energies are tied to one measured line, so the functionals' agreement on their size shows little, and it's their changes between members that test them. The runs have a frozen core, and on our test molecules r²SCAN's 2p shifts of Al, Si, P and S were on average 6 to 7% larger than all-electron PySCF's, by up to 0.6 eV, and some metals' were off by as large a share or more. A small shift whose initial- and final-state parts nearly cancel can be off by a larger one. A member with unlike atoms of an element gives the sort that its note names. Unless the quantity names an element, that atom can be of another element from one member to the next, as the one that binds comes first. Outside metals each face has its own zero, its vacuum level, so a change of binding energy between faces includes that of their potentials, and spectra wouldn't show it as it stands. Members can differ in their site and coverage, and their own records have the known errors."], "members": [{"member": "β-Si₃N₄(0001) with 6.0 NH₂ and 6.0 NH per nm²", "note": "4f7/2 of Hf in Hf(NMe2)4 (which has no bond to the surface), bonded to 4 N; its sort is unchecked against measurements", "r²SCAN": 19.61, "HSE06": 19.6, "PBEsol": 19.3}, {"member": "β-Si₃N₄(10-10) with 4.5 NH₂ and 4.5 NH per nm²", "note": "4f7/2 of Hf in Hf(NMe2)4, bonded to 4 N, and to 2 N of the surface; its sort is unchecked against measurements", "r²SCAN": 18.66, "HSE06": 18.64, "PBEsol": 18.31}, {"member": "amorphous Si₃N₄ with 4.3 NH₂ and 4.3 NH per nm²", "note": "4f7/2 of Hf in Hf(NMe2)4, bonded to 4 N, and to N of the surface; its sort is unchecked against measurements", "r²SCAN": 20.08, "HSE06": 20.07, "PBEsol": 19.73}], "agreement": {"margin": 0.1, "all methods": {"on_each_member's_sign": {"agree": 3, "disagree": 0}, "on_each_pair's_order": {"agree": 3, "disagree": 0}}, "HSE06 against r²SCAN": {"on_each_member's_sign": {"agree": 3, "disagree": 0}, "on_each_pair's_order": {"agree": 3, "disagree": 0}, "mean_difference": -0.0133, "mean_absolute_difference_as_percent_of_the_mean_size": 0.1, "mean_absolute_difference_in_changes_between_members_as_percent_of_their_mean_size": 0.7}, "PBEsol against r²SCAN": {"on_each_member's_sign": {"agree": 3, "disagree": 0}, "on_each_pair's_order": {"agree": 3, "disagree": 0}, "mean_difference": -0.337, "mean_absolute_difference_as_percent_of_the_mean_size": 1.7, "mean_absolute_difference_in_changes_between_members_as_percent_of_their_mean_size": 2.8}}}, {"quantity": "shift from free Hf(NMe2)4's Hf bonded to 4 N, in eV", "methods_and_checks": ["Plane-wave PAW DFT in VASP 6.6.1, as the difference of total energies with and without a core hole, corrected on a surface for the hole's periodic images. Each functional takes the same structure, which r²SCAN+rVV10 in our DFT code relaxed, mostly from a learned potential's proposal. Each element's binding energies are tied to one measured line, so the functionals' agreement on their size shows little, and it's their changes between members that test them. The runs have a frozen core, and on our test molecules r²SCAN's 2p shifts of Al, Si, P and S were on average 6 to 7% larger than all-electron PySCF's, by up to 0.6 eV, and some metals' were off by as large a share or more. A small shift whose initial- and final-state parts nearly cancel can be off by a larger one. A member with unlike atoms of an element gives the sort that its note names. Unless the quantity names an element, that atom can be of another element from one member to the next, as the one that binds comes first. Outside metals each face has its own zero, its vacuum level, so a change of binding energy between faces includes that of their potentials, and spectra wouldn't show it as it stands. Members can differ in their site and coverage, and their own records have the known errors."], "members": [{"member": "β-Si₃N₄(0001) with 6.0 NH₂ and 6.0 NH per nm²", "note": "4f7/2 of Hf in Hf(NMe2)4 (which has no bond to the surface), bonded to 4 N; counted from free Hf(NMe2)4's Hf bonded to 4 N; its sort is unchecked against measurements", "r²SCAN": -0.59, "HSE06": -0.59, "PBEsol": -0.62}, {"member": "β-Si₃N₄(10-10) with 4.5 NH₂ and 4.5 NH per nm²", "note": "4f7/2 of Hf in Hf(NMe2)4, bonded to 4 N, and to 2 N of the surface; counted from free Hf(NMe2)4's Hf bonded to 4 N; its sort is unchecked against measurements", "r²SCAN": -1.53, "HSE06": -1.55, "PBEsol": -1.61}, {"member": "amorphous Si₃N₄ with 4.3 NH₂ and 4.3 NH per nm²", "note": "4f7/2 of Hf in Hf(NMe2)4, bonded to 4 N, and to N of the surface; counted from free Hf(NMe2)4's Hf bonded to 4 N; its sort is unchecked against measurements", "r²SCAN": -0.11, "HSE06": -0.12, "PBEsol": -0.19}], "agreement": {"margin": 0.1, "all methods": {"on_each_member's_sign": {"agree": 3, "disagree": 0}, "on_each_pair's_order": {"agree": 3, "disagree": 0}}, "HSE06 against r²SCAN": {"on_each_member's_sign": {"agree": 3, "disagree": 0}, "on_each_pair's_order": {"agree": 3, "disagree": 0}, "mean_difference": -0.01, "mean_absolute_difference_as_percent_of_the_mean_size": 1.3, "mean_absolute_difference_in_changes_between_members_as_percent_of_their_mean_size": 1.4}, "PBEsol against r²SCAN": {"on_each_member's_sign": {"agree": 3, "disagree": 0}, "on_each_pair's_order": {"agree": 3, "disagree": 0}, "mean_difference": -0.0633, "mean_absolute_difference_as_percent_of_the_mean_size": 8.5, "mean_absolute_difference_in_changes_between_members_as_percent_of_their_mean_size": 3.5}}}, {"quantity": "N 1s binding energy from the clean face's vacuum level, in eV", "methods_and_checks": ["Plane-wave PAW DFT in VASP 6.6.1, as the difference of total energies with and without a core hole, corrected on a surface for the hole's periodic images. Each functional takes the same structure, which r²SCAN+rVV10 in our DFT code relaxed, mostly from a learned potential's proposal. Each element's binding energies are tied to one measured line, so the functionals' agreement on their size shows little, and it's their changes between members that test them. The runs have a frozen core, and on our test molecules r²SCAN's 2p shifts of Al, Si, P and S were on average 6 to 7% larger than all-electron PySCF's, by up to 0.6 eV, and some metals' were off by as large a share or more. A small shift whose initial- and final-state parts nearly cancel can be off by a larger one. A member with unlike atoms of an element gives the sort that its note names. Unless the quantity names an element, that atom can be of another element from one member to the next, as the one that binds comes first. Outside metals each face has its own zero, its vacuum level, so a change of binding energy between faces includes that of their potentials, and spectra wouldn't show it as it stands. Members can differ in their site and coverage, and their own records have the known errors."], "members": [{"member": "β-Si₃N₄(0001) with 6.0 NH₂ and 6.0 NH per nm²", "note": "1s of N in Hf(NMe2)4 (which has no bond to the surface), bonded to 2 C and Hf; its sort is unchecked against measurements", "r²SCAN": 402.26, "HSE06": 402.31, "PBEsol": 402.41}, {"member": "β-Si₃N₄(10-10) with 4.5 NH₂ and 4.5 NH per nm²", "note": "1s of N in Hf(NMe2)4, bonded to 2 C and Hf; its sort is unchecked against measurements", "r²SCAN": 400.87, "HSE06": 400.86, "PBEsol": 401.05}, {"member": "amorphous Si₃N₄ with 4.3 NH₂ and 4.3 NH per nm²", "note": "1s of N in Hf(NMe2)4, bonded to 2 C and Hf, and to Si of the surface; its sort is unchecked against measurements", "r²SCAN": 403.57, "HSE06": 403.67, "PBEsol": 403.64}], "agreement": {"margin": 0.1, "all methods": {"on_each_member's_sign": {"agree": 3, "disagree": 0}, "on_each_pair's_order": {"agree": 3, "disagree": 0}}, "HSE06 against r²SCAN": {"on_each_member's_sign": {"agree": 3, "disagree": 0}, "on_each_pair's_order": {"agree": 3, "disagree": 0}, "mean_difference": 0.0467, "mean_absolute_difference_as_percent_of_the_mean_size": 0.0, "mean_absolute_difference_in_changes_between_members_as_percent_of_their_mean_size": 4.1}, "PBEsol against r²SCAN": {"on_each_member's_sign": {"agree": 3, "disagree": 0}, "on_each_pair's_order": {"agree": 3, "disagree": 0}, "mean_difference": 0.133, "mean_absolute_difference_as_percent_of_the_mean_size": 0.0, "mean_absolute_difference_in_changes_between_members_as_percent_of_their_mean_size": 4.1}}}, {"quantity": "shift from free Hf(NMe2)4's N bonded to 2 C and Hf, in eV", "methods_and_checks": ["Plane-wave PAW DFT in VASP 6.6.1, as the difference of total energies with and without a core hole, corrected on a surface for the hole's periodic images. Each functional takes the same structure, which r²SCAN+rVV10 in our DFT code relaxed, mostly from a learned potential's proposal. Each element's binding energies are tied to one measured line, so the functionals' agreement on their size shows little, and it's their changes between members that test them. The runs have a frozen core, and on our test molecules r²SCAN's 2p shifts of Al, Si, P and S were on average 6 to 7% larger than all-electron PySCF's, by up to 0.6 eV, and some metals' were off by as large a share or more. A small shift whose initial- and final-state parts nearly cancel can be off by a larger one. A member with unlike atoms of an element gives the sort that its note names. Unless the quantity names an element, that atom can be of another element from one member to the next, as the one that binds comes first. Outside metals each face has its own zero, its vacuum level, so a change of binding energy between faces includes that of their potentials, and spectra wouldn't show it as it stands. Members can differ in their site and coverage, and their own records have the known errors."], "members": [{"member": "β-Si₃N₄(0001) with 6.0 NH₂ and 6.0 NH per nm²", "note": "1s of N in Hf(NMe2)4 (which has no bond to the surface), bonded to 2 C and Hf; counted from free Hf(NMe2)4's N bonded to 2 C and Hf; its sort is unchecked against measurements", "r²SCAN": -0.7, "HSE06": -0.69, "PBEsol": -0.72}, {"member": "β-Si₃N₄(10-10) with 4.5 NH₂ and 4.5 NH per nm²", "note": "1s of N in Hf(NMe2)4, bonded to 2 C and Hf; counted from free Hf(NMe2)4's N bonded to 2 C and Hf; its sort is unchecked against measurements", "r²SCAN": -2.09, "HSE06": -2.14, "PBEsol": -2.08}, {"member": "amorphous Si₃N₄ with 4.3 NH₂ and 4.3 NH per nm²", "note": "1s of N in Hf(NMe2)4, bonded to 2 C and Hf, and to Si of the surface; counted from free Hf(NMe2)4's N bonded to 2 C and Hf; its sort is unchecked against measurements", "r²SCAN": 0.61, "HSE06": 0.67, "PBEsol": 0.51}], "agreement": {"margin": 0.1, "all methods": {"on_each_member's_sign": {"agree": 3, "disagree": 0}, "on_each_pair's_order": {"agree": 3, "disagree": 0}}, "HSE06 against r²SCAN": {"on_each_member's_sign": {"agree": 3, "disagree": 0}, "on_each_pair's_order": {"agree": 3, "disagree": 0}, "mean_difference": 0.00667, "mean_absolute_difference_as_percent_of_the_mean_size": 3.5, "mean_absolute_difference_in_changes_between_members_as_percent_of_their_mean_size": 4.1}, "PBEsol against r²SCAN": {"on_each_member's_sign": {"agree": 3, "disagree": 0}, "on_each_pair's_order": {"agree": 3, "disagree": 0}, "mean_difference": -0.0367, "mean_absolute_difference_as_percent_of_the_mean_size": 3.8, "mean_absolute_difference_in_changes_between_members_as_percent_of_their_mean_size": 4.1}}}, {"quantity": "C 1s binding energy from the clean face's vacuum level, in eV", "methods_and_checks": ["Plane-wave PAW DFT in VASP 6.6.1, as the difference of total energies with and without a core hole, corrected on a surface for the hole's periodic images. Each functional takes the same structure, which r²SCAN+rVV10 in our DFT code relaxed, mostly from a learned potential's proposal. Each element's binding energies are tied to one measured line, so the functionals' agreement on their size shows little, and it's their changes between members that test them. The runs have a frozen core, and on our test molecules r²SCAN's 2p shifts of Al, Si, P and S were on average 6 to 7% larger than all-electron PySCF's, by up to 0.6 eV, and some metals' were off by as large a share or more. A small shift whose initial- and final-state parts nearly cancel can be off by a larger one. A member with unlike atoms of an element gives the sort that its note names. Unless the quantity names an element, that atom can be of another element from one member to the next, as the one that binds comes first. Outside metals each face has its own zero, its vacuum level, so a change of binding energy between faces includes that of their potentials, and spectra wouldn't show it as it stands. Members can differ in their site and coverage, and their own records have the known errors."], "members": [{"member": "β-Si₃N₄(0001) with 6.0 NH₂ and 6.0 NH per nm²", "note": "1s of C in Hf(NMe2)4 (which has no bond to the surface), bonded to 3 H and N; its sort is unchecked against measurements", "r²SCAN": 290.29, "HSE06": 290.32, "PBEsol": 290.24}, {"member": "β-Si₃N₄(10-10) with 4.5 NH₂ and 4.5 NH per nm²", "note": "1s of C in Hf(NMe2)4, bonded to 3 H and N; its sort is unchecked against measurements", "r²SCAN": 288.98, "HSE06": 288.98, "PBEsol": 288.98}, {"member": "amorphous Si₃N₄ with 4.3 NH₂ and 4.3 NH per nm²", "note": "1s of C in Hf(NMe2)4, bonded to 3 H and N; the mean of 1 at 289.25 and 7 at 289.87 in r²SCAN; its sort is unchecked against measurements", "r²SCAN": 289.79, "HSE06": 289.83, "PBEsol": 289.68}], "agreement": {"margin": 0.1, "all methods": {"on_each_member's_sign": {"agree": 3, "disagree": 0}, "on_each_pair's_order": {"agree": 3, "disagree": 0}}, "HSE06 against r²SCAN": {"on_each_member's_sign": {"agree": 3, "disagree": 0}, "on_each_pair's_order": {"agree": 3, "disagree": 0}, "mean_difference": 0.0233, "mean_absolute_difference_as_percent_of_the_mean_size": 0.0, "mean_absolute_difference_in_changes_between_members_as_percent_of_their_mean_size": 3.1}, "PBEsol against r²SCAN": {"on_each_member's_sign": {"agree": 3, "disagree": 0}, "on_each_pair's_order": {"agree": 3, "disagree": 0}, "mean_difference": -0.0533, "mean_absolute_difference_as_percent_of_the_mean_size": 0.0, "mean_absolute_difference_in_changes_between_members_as_percent_of_their_mean_size": 8.4}}}, {"quantity": "shift from free Hf(NMe2)4's C bonded to 3 H and N, in eV", "methods_and_checks": ["Plane-wave PAW DFT in VASP 6.6.1, as the difference of total energies with and without a core hole, corrected on a surface for the hole's periodic images. Each functional takes the same structure, which r²SCAN+rVV10 in our DFT code relaxed, mostly from a learned potential's proposal. Each element's binding energies are tied to one measured line, so the functionals' agreement on their size shows little, and it's their changes between members that test them. The runs have a frozen core, and on our test molecules r²SCAN's 2p shifts of Al, Si, P and S were on average 6 to 7% larger than all-electron PySCF's, by up to 0.6 eV, and some metals' were off by as large a share or more. A small shift whose initial- and final-state parts nearly cancel can be off by a larger one. A member with unlike atoms of an element gives the sort that its note names. Unless the quantity names an element, that atom can be of another element from one member to the next, as the one that binds comes first. Outside metals each face has its own zero, its vacuum level, so a change of binding energy between faces includes that of their potentials, and spectra wouldn't show it as it stands. Members can differ in their site and coverage, and their own records have the known errors."], "members": [{"member": "β-Si₃N₄(0001) with 6.0 NH₂ and 6.0 NH per nm²", "note": "1s of C in Hf(NMe2)4 (which has no bond to the surface), bonded to 3 H and N; counted from free Hf(NMe2)4's C bonded to 3 H and N (the mean of 8 such atoms, at 290.92 eV in r²SCAN, which lie from 290.85 to 290.98); its sort is unchecked against measurements", "r²SCAN": -0.62, "HSE06": -0.62, "PBEsol": -0.65}, {"member": "β-Si₃N₄(10-10) with 4.5 NH₂ and 4.5 NH per nm²", "note": "1s of C in Hf(NMe2)4, bonded to 3 H and N; counted from free Hf(NMe2)4's C bonded to 3 H and N (the mean of 8 such atoms, at 290.92 eV in r²SCAN, which lie from 290.85 to 290.98); its sort is unchecked against measurements", "r²SCAN": -1.93, "HSE06": -1.96, "PBEsol": -1.91}, {"member": "amorphous Si₃N₄ with 4.3 NH₂ and 4.3 NH per nm²", "note": "1s of C in Hf(NMe2)4, bonded to 3 H and N; the mean of 1 at -1.67 and 7 at -1.05 in r²SCAN; counted from free Hf(NMe2)4's C bonded to 3 H and N (the mean of 8 such atoms, at 290.92 eV in r²SCAN, which lie from 290.85 to 290.98); its sort is unchecked against measurements", "r²SCAN": -1.12, "HSE06": -1.11, "PBEsol": -1.21}], "agreement": {"margin": 0.1, "all methods": {"on_each_member's_sign": {"agree": 3, "disagree": 0}, "on_each_pair's_order": {"agree": 3, "disagree": 0}}, "HSE06 against r²SCAN": {"on_each_member's_sign": {"agree": 3, "disagree": 0}, "on_each_pair's_order": {"agree": 3, "disagree": 0}, "mean_difference": -0.00667, "mean_absolute_difference_as_percent_of_the_mean_size": 1.1, "mean_absolute_difference_in_changes_between_members_as_percent_of_their_mean_size": 3.1}, "PBEsol against r²SCAN": {"on_each_member's_sign": {"agree": 3, "disagree": 0}, "on_each_pair's_order": {"agree": 3, "disagree": 0}, "mean_difference": -0.0333, "mean_absolute_difference_as_percent_of_the_mean_size": 3.8, "mean_absolute_difference_in_changes_between_members_as_percent_of_their_mean_size": 8.4}}}, {"quantity": "shift from the substrate's own line, of a surface atom that the species has changed, in eV", "methods_and_checks": ["Plane-wave PAW DFT in VASP 6.6.1, as the difference of total energies with and without a core hole, corrected on a surface for the hole's periodic images. Each functional takes the same structure, which r²SCAN+rVV10 in our DFT code relaxed, mostly from a learned potential's proposal. Each element's binding energies are tied to one measured line, so the functionals' agreement on their size shows little, and it's their changes between members that test them. The runs have a frozen core, and on our test molecules r²SCAN's 2p shifts of Al, Si, P and S were on average 6 to 7% larger than all-electron PySCF's, by up to 0.6 eV, and some metals' were off by as large a share or more. A small shift whose initial- and final-state parts nearly cancel can be off by a larger one. A member with unlike atoms of an element gives the sort that its note names. Unless the quantity names an element, that atom can be of another element from one member to the next, as the one that binds comes first. Outside metals each face has its own zero, its vacuum level, so a change of binding energy between faces includes that of their potentials, and spectra wouldn't show it as it stands. Members can differ in their site and coverage, and their own records have the known errors."], "members": [{"member": "β-Si₃N₄(10-10) with 4.5 NH₂ and 4.5 NH per nm²", "note": "1s of surface N bonded to 2 H and Si, and to Hf of the species; its sort is unchecked against measurements", "r²SCAN": 0.96, "HSE06": 0.96, "PBEsol": 0.81}, {"member": "amorphous Si₃N₄ with 4.3 NH₂ and 4.3 NH per nm²", "note": "2p3/2 of surface Si bonded to 3 N, and to N of the species; its sort is unchecked against measurements", "r²SCAN": 0.8, "HSE06": 0.86, "PBEsol": 0.75}], "agreement": {"margin": 0.1, "all methods": {"on_each_member's_sign": {"agree": 2, "disagree": 0}, "on_each_pair's_order": {"agree": 0, "disagree": 0, "too_close_to_tell": 1}}, "HSE06 against r²SCAN": {"on_each_member's_sign": {"agree": 2, "disagree": 0}, "on_each_pair's_order": {"agree": 0, "disagree": 0, "too_close_to_tell": 1}, "mean_difference": 0.03, "mean_absolute_difference_as_percent_of_the_mean_size": 3.4, "mean_absolute_difference_in_changes_between_members_as_percent_of_their_mean_size": 37.5}, "PBEsol against r²SCAN": {"on_each_member's_sign": {"agree": 2, "disagree": 0}, "on_each_pair's_order": {"agree": 0, "disagree": 0, "too_close_to_tell": 1}, "mean_difference": -0.1, "mean_absolute_difference_as_percent_of_the_mean_size": 11.4, "mean_absolute_difference_in_changes_between_members_as_percent_of_their_mean_size": 62.5}}}]}